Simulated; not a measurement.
{"formula": "ScCoPdZn", "space_group": "F-43m", "property": "Bader charges", "method": {"name": "r²SCAN, with Bader's analysis of the density", "program": "our DFT code", "known_error": "In our tests on over 100 crystals, our DFT code's and VASP's mean charges of an element differed by 0.01 e in the median, and by about 0.3 e at most, in perchlorates, where our DFT code's match a calculation with all the electrons."}, "notes": ["A Bader charge is not an oxidation state: in a salt it's usually smaller, and in an alloy it also counts how the atoms share the space.", "Our own script averages the atoms' charges, and gives any maximum of the density on a bond between two like atoms of a non-metal or metalloid to those atoms.", "Electrons between the atoms, as in an electride, count as an atom's unless the density has a maximum there.", "The remaining notes are on the crystal's structure and ground state.", "r²SCAN puts the magnetic metals Cr, Fe and Co too low in energy beside many of their compounds, so one that has been made can seem unstable, most of all where that element is among its competing phases.", "r²SCAN can give a metal moments that are too large, or that the real one lacks, and can choose the wrong order."], "caution": "The crystal's structure or ground state is in some doubt; see the notes after the results.", "values": {"mean_charges_e": {"Sc": 1.55, "Co": -0.45, "Pd": -1.14, "Zn": 0.03}, "mean_basin_volumes_Å3": {"Sc": 9.9, "Co": 15.4, "Pd": 20.0, "Zn": 13.6}}, "structure": {"cell": {"a": 6.181}, "sites": [["Sc", "4a", 0, 0, 0], ["Co", "4c", 0.25, 0.25, 0.25], ["Pd", "4d", 0.75, 0.75, 0.75], ["Zn", "4b", 0.5, 0.5, 0.5]], "relaxed_in": "r²SCAN", "starting_structure": "a calculated one from the Open Quantum Materials Database"}, "ground_state": {"method": "r²SCAN", "program": "our DFT code", "energy_above_hull_meV_per_atom": 99, "magnetic_order": "antiferromagnetic"}, "notes_on_the_results": {"notes": ["The remaining notes are on the crystal's structure and ground state.", "In its magnetic order, a distortion strains the crystal by up to 1.9%, which is averaged out in the structure that is given."]}, "run_times": {"this_property": ["Our DFT code, r²SCAN single point with Bader charges (16 atoms, 1,024 k-points, spin-polarised): 69 s on 16 vCPUs (AMD EPYC)."]}}